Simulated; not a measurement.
{"formula": "Ba2V3O9", "space_group": "P2_1", "property": "piezoelectric response", "method": {"name": "PBEsol+U (U = 2.4 eV on V), from the Berry phases and stresses of strained cells, the Born charges and the vibrations at Γ, at 0 K, in its magnetic order", "program": "dft", "known_error": "In our tests of r²SCAN on three crystals like wurtzite, d₃₃ was 2 to 20% from the measured one, and a soft crystal's coefficients, or those whose electrons' and atoms' parts largely cancel, can be much further off; none of those tests was in PBEsol+U."}, "notes": ["The coefficients are the independent ones of one domain, in Voigt's notation, with x along a and y in the plane of a and b. e is for a held strain, and d for a free crystal.", "The remaining notes are on the crystal's structure and ground state.", "r²SCAN+U can choose the wrong magnetic order, or give one to a crystal that really has none.", "A U can give moments to a compound with one d electron that really has none, as it does the metal SrVO₃, and VO₂, whose ions really pair."], "caution": "Some of these results are doubtful; see the notes after them.", "values": {"largest_longitudinal_e_C_per_m2": 0.33, "largest_longitudinal_d_pC_per_N": 10.1, "largest_shear_d_pC_per_N": 21.1, "size_of_hydrostatic_d_pC_per_N": null, "largest_longitudinal_g_mV_m_per_N": 59.4, "largest_thickness_coupling_k2_percent": 0.6, "largest_shear_thickness_coupling_k2_percent": 4.0, "largest_clamped_film_e31f_C_per_m2": 0.57, "largest_harvesting_figure_GPa": 2.0, "e_C_per_m2": {"e14": -0.13, "e16": 0.1, "e21": 0.42, "e22": -0.33, "e23": 0.01, "e25": 0.04, "e34": -0.07, "e36": 0.01}, "d_pC_per_N": {"d14": -4.0, "d16": 3.0, "d21": 16.4, "d22": -10.1, "d23": 0.7, "d25": 0.4, "d34": -2.3, "d36": 0.4}, "elastic_constants_GPa": {"C11": 56.2, "C12": 50.8, "C13": 21.9, "C22": 118, "C23": 42.8, "C33": 126, "C44": 31.4, "C55": 33.9, "C66": 34.5, "C15": 0.1, "C25": -3.0, "C35": -4.0, "C46": -0.2}}, "structure": {"cell": {"a": 8.341, "b": 5.884, "c": 9.365, "beta": 114.53}, "sites": [["Ba", "2a", 0.2041, 0, 0.0904], ["Ba", "2a", 0.2041, 0.5313, 0.7327], ["V", "2a", 0.0832, 0.5011, 0.309], ["V", "2a", 0.486, 0.506, 0.1828], ["V", "2a", 0.4772, 0.2287, 0.4909], ["O", "2a", 0.0093, 0.7383, 0.2004], ["O", "2a", 0.0178, 0.2816, 0.1811], ["O", "2a", 0.0169, 0.9645, 0.5716], ["O", "2a", 0.2767, 0.5127, 0.049], ["O", "2a", 0.3223, 0.5054, 0.4252], ["O", "2a", 0.3397, 0.0112, 0.4253], ["O", "2a", 0.3792, 0.99, 0.9078], ["O", "2a", 0.4821, 0.7604, 0.702], ["O", "2a", 0.474, 0.2535, 0.7019]], "relaxed_in": "r²SCAN+U (U = 1 eV on V)", "starting_structure": "a measured one from the Crystallography Open Database"}, "ground_state": {"method": "r²SCAN+U", "program": "dft", "energy_above_hull_meV_per_atom": 0, "magnetic_order": "antiferromagnetic"}, "notes_on_the_results": {"notes": ["Perturbation theory here doesn't take r²SCAN+U with spin, so the crystal was relaxed again in PBEsol+U, with a U of 2.4 eV on V. These results are for that crystal, and the structure that is given is the one from which it began. The new cell is 1.7% smaller, and its gap on the k-mesh is 1.56 eV. Part of any difference from a crystal whose values are in another functional is then the functional's.", "The longitudinal e is largest in size along b, at −0.33 C/m². Of that, −0.08 comes from the electrons with the atoms held, and −0.25 from the atoms' shifts, to which the vibration at 763 cm⁻¹ (83% O and 17% V, by kinetic energy) gives −0.32.", "A plate's most nearly longitudinal thickness vibration has a coupling k² of up to 0.6%, with the plate's normal along b. Along it, the static permittivity with the cell held is 18.1, and the stiffness against stretching is 118 GPa. A shear thickness vibration's k² is up to 4.0%, with the normal along (x, y, z) = (0.68, 0.73, 0.06).", "In a film that its substrate holds in the plane, the transverse coefficient e₃₁,f, which is the charge on its faces for a stretch in the plane, is up to 0.57 C/m² in size, with the film's normal along b. The harvesting figure e₃₁,f²/ε is up to 2.0 GPa, with the normal along b, where the film's relative permittivity is 18.2.", "In size, the largest longitudinal d is 10.1 pC/N, along b. The largest voltage coefficient g of a plate with electrodes on its faces, which is d over the free crystal's permittivity, both along its normal, is 59.4 mV m/N, along b. The largest shear coefficient of any cut is 21.1 pC/N in size, with the field along (x, y, z) = (0.56, 0.83, 0.00), and the shear in a plane that contains the field. The hydrostatic coefficient is too unsure to count as a result, since a small error in the forces would change it by more than a quarter. For a field along the polar axis, in whichever sense gives the larger result, the least of the three principal strain coefficients is −10.1 pC/N.", "Those oversensitive figures came out as follows: the hydrostatic coefficient 7.0 pC/N.", "The remaining notes are on the crystal's structure and ground state.", "In rougher runs, whose k-points may differ, another magnetic order has nearly the lowest one's energy, and a gap in r²SCAN+U that is about 0.4 eV narrower."]}, "run_times": {"this_property": ["PBEsol+U single point, 3 runs (28 atoms, spin-polarised): from 15 s (24 k-points) to 56 s (96 k-points) on 16 vCPUs (AMD EPYC), summing to 1.8 min.", "PBEsol+U search for the lowest filling of the orbitals (28 atoms, 9 k-points, spin-polarised, light settings): 48 s on 4 vCPUs (Intel Xeon).", "PBEsol+U relaxation (28 atoms, 24 k-points, spin-polarised, 11 steps): 5.7 min on 16 vCPUs (Intel Xeon).", "PBEsol+U single point with band energies, 2 runs (28 atoms, 96 k-points, spin-polarised): 2.9 min (bands at 93 k-points) and 3.2 min (bands at 111 k-points) on 16 vCPUs (Intel Xeon).", "PBEsol+U DFPT Γ-point phonons, permittivity and Born charges with their ground state (28 atoms, 48 k-points, 64-point k-mesh for the field's response in a reduced basis, spin-polarised): 3.1 h on 16 vCPUs (AMD EPYC).", "PBEsol+U single point with Berry-phase polarisation, 9 runs (28 atoms, 96 k-points, spin-polarised): 3.4 to 6.3 min each on 16 vCPUs, summing to 41 min.", "Together these used 65 vCPU-hours."]}}